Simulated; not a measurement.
{"formula": "C9H7NS2", "space_group": "P2_1/c", "property": "electric field gradients and quadrupole couplings", "method": {"name": "r²SCAN+rVV10", "program": "dft", "known_error": "In our tests on 74 crystals, 83 quadrupole couplings of various elements lay typically 10% from the measured ones, and within 25% four times in five, though small ones can be far off."}, "notes": ["The gradients are for atoms at rest. Vzz is the tensor's principal value of largest size. A coupling is the size of eQVzz/h, for the isotope's tabulated quadrupole moment Q (Stone, IAEA, INDC(NDS)-0833, 2021). A site's number counts its element's sites in the structure's order.", "Our tests had no ²H, and no ¹⁴N in a molecule. Where water or a CH₃, NH₃ or NH₄ group turns, a measured coupling is an average, and can be far smaller.", "The remaining notes are on the crystal's structure and ground state.", "In a crystal of molecules, the gap in r²SCAN+rVV10 was typically 35 to 45% narrower than by G₀W₀ in our tests."], "caution": "Some of these results are doubtful; see the notes after them.", "values": {"sites": {"C1": {"Vzz_1e21_V_per_m2": -1.62, "asymmetry": 0.73}, "C2": {"Vzz_1e21_V_per_m2": -1.9, "asymmetry": 0.75}, "C3": {"Vzz_1e21_V_per_m2": -2.4, "asymmetry": 0.12}, "C4": {"Vzz_1e21_V_per_m2": 2.76, "asymmetry": 0.23}, "C5": {"Vzz_1e21_V_per_m2": 2.09, "asymmetry": 0.88}, "C6": {"Vzz_1e21_V_per_m2": 3.09, "asymmetry": 0.09}, "C7": {"Vzz_1e21_V_per_m2": 3.02, "asymmetry": 0.11}, "C8": {"Vzz_1e21_V_per_m2": 3.14, "asymmetry": 0.03}, "C9": {"Vzz_1e21_V_per_m2": 2.88, "asymmetry": 0.18}, "H1": {"Vzz_1e21_V_per_m2": 2.74, "asymmetry": 0.19, "isotope": "2H", "quadrupole_coupling_size_MHz": 0.189, "highest_NQR_line_MHz": 0.151}, "H2": {"Vzz_1e21_V_per_m2": 2.95, "asymmetry": 0.08, "isotope": "2H", "quadrupole_coupling_size_MHz": 0.204, "highest_NQR_line_MHz": 0.157}, "H3": {"Vzz_1e21_V_per_m2": 2.9, "asymmetry": 0.07, "isotope": "2H", "quadrupole_coupling_size_MHz": 0.2, "highest_NQR_line_MHz": 0.154}, "H4": {"Vzz_1e21_V_per_m2": 2.83, "asymmetry": 0.06, "isotope": "2H", "quadrupole_coupling_size_MHz": 0.196, "highest_NQR_line_MHz": 0.15}, "H5": {"Vzz_1e21_V_per_m2": 2.77, "asymmetry": 0.07, "isotope": "2H", "quadrupole_coupling_size_MHz": 0.191, "highest_NQR_line_MHz": 0.147}, "H6": {"Vzz_1e21_V_per_m2": 2.87, "asymmetry": 0.06, "isotope": "2H", "quadrupole_coupling_size_MHz": 0.198, "highest_NQR_line_MHz": 0.152}, "H7": {"Vzz_1e21_V_per_m2": 2.8, "asymmetry": 0.08, "isotope": "2H", "quadrupole_coupling_size_MHz": 0.193, "highest_NQR_line_MHz": 0.149}, "N": {"Vzz_1e21_V_per_m2": -4.88, "asymmetry": 0.54, "Vzz_axis": "at 88° to the line to its nearest atom, an H", "isotope": "14N", "quadrupole_coupling_size_MHz": 2.41, "highest_NQR_line_MHz": 2.14}, "S1": {"Vzz_1e21_V_per_m2": 17.4, "asymmetry": 0.58, "isotope": "33S", "quadrupole_coupling_size_MHz": 29.3, "highest_NQR_line_MHz": 15.4}, "S2": {"Vzz_1e21_V_per_m2": 21.2, "asymmetry": 0.47, "isotope": "33S", "quadrupole_coupling_size_MHz": 35.5, "highest_NQR_line_MHz": 18.4}}}, "structure": {"cell": {"a": 5.585, "b": 11.72, "c": 13.5, "beta": 107.12}, "sites": [["C", "4e", -0.0021, 0.1306, 0.3725], ["C", "4e", 0.1345, 0.6667, 0.625], ["C", "4e", 0.2005, 0.7328, 0.5544], ["C", "4e", 0.2892, 0.5913, 0.4337], ["C", "4e", 0.3282, 0.6996, 0.4788], ["C", "4e", 0.3923, 0.2561, 0.6226], ["C", "4e", 0.4094, 0.5596, 0.3615], ["C", "4e", 0.4317, 0.1357, 0.1671], ["C", "4e", 0.4889, 0.7242, 0.95], ["H", "4e", 0.1413, 0.5953, 0.0046], ["H", "4e", 0.1761, 0.5778, 0.6421], ["H", "4e", 0.1635, 0.5322, 0.4552], ["H", "4e", 0.2691, 0.1959, 0.6445], ["H", "4e", 0.3416, 0.1104, 0.2248], ["H", "4e", 0.3755, 0.0242, 0.8262], ["H", "4e", 0.5233, 0.6404, 0.9854], ["N", "4e", 0.1285, 0.6549, 0.0592], ["S", "4e", 0.0205, 0.2456, 0.8056], ["S", "4e", 0.1224, 0.0036, 0.3577]], "relaxed_in": "r²SCAN+rVV10", "starting_structure": "a measured one from the Crystallography Open Database"}, "ground_state": {"method": "r²SCAN+rVV10", "program": "dft", "energy_above_hull_meV_per_atom": 187, "magnetic_order": "none"}, "notes_on_the_results": {"notes": ["By Löwdin's projections, N's p orbital along the axis of Vzz holds 1.49 electrons, and the two across it 1.24 each on average. These counts move charge from anions to cations, so they compare only between sites with like neighbours, and to about 0.03 electron. In our tests such counts followed large changes of a gradient, but not always those of about 10%.", "Where the asymmetry is near 1, Vzz's sign and axis say little.", "The remaining notes are on the crystal's structure and ground state.", "Its volume ends 7% smaller and its cell's a ends 11% shorter than in the measured structure from which it began. The calculation leaves out thermal and zero-point expansion."]}, "run_times": {"this_property": ["r²SCAN+rVV10 single point with electric field gradients (76 atoms, 48 k-points): 27 s on 16 vCPUs (AMD EPYC).", "r²SCAN+rVV10 single point (76 atoms, 48 k-points): 40 s on 16 vCPUs (AMD EPYC).", "Together these used 18 vCPU-minutes."]}}